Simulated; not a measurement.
{"formula": "Sr3BiMnO6", "space_group": "P2_1/c", "property": "band gap", "method": {"name": "HSE06, without phonons or spin–orbit coupling, but for the values that name the coupling", "program": "dft", "known_error": "In our tests on 44 magnetic insulators of 3d metals, HSE06 missed the measured gap, mostly an edge of absorption, by 0.7 eV on average, and was usually too wide."}, "notes": ["Excitations within a partly filled d shell can absorb light far below this gap.", "That is with the moments along c, and is only an estimate, since a magnet's band edges may be other states in the two methods.", "Coordinates of k are in the reciprocal axes of the conventional cell.", "The remaining notes are on the crystal's structure and ground state.", "r²SCAN+U can choose the wrong magnetic order, or give one to a crystal that really has none."], "structure": {"cell": {"a": 5.282, "b": 24.058, "c": 7.469, "beta": 134.74}, "sites": [["Sr", "4e", 0.2527, 0.0569, 0.2615], ["Sr", "4e", 0.2357, 0.6715, 0.2286], ["Sr", "4e", 0.2386, 0.6723, 0.7301], ["Bi", "4e", 0.2555, 0.0589, 0.7454], ["Mn", "4e", 0.2631, 0.2447, 0.2694], ["O", "4e", 0.1586, 0.5621, 0.1502], ["O", "4e", 0.2752, 0.1455, 0.7789], ["O", "4e", 0.2592, 0.1542, 0.2638], ["O", "4e", 0.2632, 0.2493, 0.5196], ["O", "4e", 0.2365, 0.7507, 0.4802], ["O", "4e", 0.3288, 0.5525, 0.7417]], "relaxed_in": "r²SCAN+U (U = 1.7 eV on Mn)", "starting_structure": "a calculated one from the Materials Project"}, "values": {"band_gap_eV": 2.88, "gap_type": "indirect", "valence_top_at": "zone-boundary point k = (0.5, 0, −0.5)", "conduction_bottom_at": "Γ", "least_direct_gap_eV": 3.09, "least_direct_gap_at": "Γ", "band_gap_with_spin_orbit_eV": 2.87, "sizes_of_the_largest_moments_within_atomic_spheres_μB": {"Mn": 3.15}}, "ground_state": {"method": "r²SCAN+U", "program": "dft", "energy_above_hull_meV_per_atom": 0, "band_gap_eV": 1.43, "band_gap_with_spin_orbit_eV": 1.42, "magnetic_order": "antiferromagnetic"}, "notes_on_the_results": {"notes": ["The gap with spin–orbit coupling is HSE06's, less the 0.01 eV that the coupling takes from the gap in r²SCAN+U on this structure."]}, "run_times": {"this_property": ["HSE06 single point with band energies (44 atoms, 15 k-points, bands at 7 k-points, spin-polarised): 1.8 min on 32 vCPUs (AMD EPYC)."]}}